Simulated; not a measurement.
{"property": "core-level binding energies and their shifts (XPS)", "surface": "bare Ru(0001)", "species": "TiI4 (titanium tetraiodide), after a reaction on the surface. It is split into I3Ti (bonded to the surface's Ru) and I (bonded to the surface's Ru). Within the adsorbate 1 I–Ti bond opened.", "structure_from": "r²SCAN+rVV10 in our DFT code relaxed it, after a search with a learned potential. That search was for the whole adsorbate and met this product on the way, so other products may lie lower, and the barrier to it wasn't calculated. In that functional it lies at -6.60 eV from the clean slab and the free adsorbate.", "series": ["Core levels of the products of the adsorption of compounds of Ti on bare Ru(0001), changing the ligands", "Core levels of the products of the adsorption of the compounds MI4 on bare Ru(0001), changing the central atom M", "Core levels of the products of the adsorption of TiI4 on the close-packed faces of bare metals, changing the metal", "Core levels of the products of the adsorption of TiI4 on the metals, nitrides and oxides that meet in selective deposition, changing the surface", "Core levels of the products of the adsorption of TiI4 on Ru(0001), changing how the surface is ended"], "slab": "The slab was cut from the bulk crystal, with 4 atomic layers. The lowest 2 are held at the bulk's places. Here its cell has 64 Ru, Ti and 4 I in all, on 1.01 nm², which makes 0.99 of the added species per nm².", "definition": "A binding energy is the energy that takes one electron out of that atom's core shell, with the other electrons relaxed and the nuclei held, as in the main line of an X-ray photoelectron spectrum (XPS). It counts from the Fermi level. For a shift from a gas, the clean face's work function is added. A shift is this line less the other, so that a positive one is a higher binding energy. Its initial-state part is the change in the depth of the shell's Kohn–Sham level without a hole, and its final-state part is the rest, which is negative where the hole is better screened. Satellites, multiplets and vibrations are left out.", "method": "Plane-wave PAW DFT in VASP 6.6.1, in r²SCAN, RPBE and PBEsol, all on that one structure, with a cutoff of 450 eV, real-space projectors, Gaussian smearing of 0.15 eV, a shifted 3×3 mesh, and the Coulomb kernel cut off across the vacuum. The PAW files are Ru, Ti_sv and I. Each energy is the difference of two self-consistent total energies, with and without the hole (ΔSCF). The hole is spherical and has no spin, and the rest of the core is frozen. The runs have no spin. The electron goes to the Fermi level. Our own classical correction, for a charge and its mirror image with the calculated dipole, takes out the repulsion of the hole's periodic images. Charges are Bader's, from critic2, and count the hole's own. They're only a rough guide to a shift, since a hole makes its atom's basin swell, and the border between two atoms of one element moves easily. So a species' gain of Bader electrons overstates what the hole draws from the slab, most of all where its atom is bonded to the surface. A bond here is a distance within about 0.4 Å of the sum of two covalent radii.", "scale": "The calculation gives only differences, so each functional is made to match one measured line of each element, which no shift depends on: Ti 2p3/2 at 453.8 eV from the Fermi level in titanium (as given by the X-Ray Data Booklet); I 3d5/2 at 627.56 eV in HI gas (as given by Beach, 1985); Ru 3d5/2 at 280 eV from the Fermi level in ruthenium (as given by the X-Ray Data Booklet).", "known_errors": "Our lab check was on faces of metals, clean and with atoms or small molecules. r²SCAN missed 19 measured shifts of the substrate's own top atoms by 0.07 eV on average, or 20% of their mean size (RPBE by 0.06 eV and PBEsol by 0.06 eV), and by 0.1 at most, and had the right sign in 15 of the 15 of 0.2 eV or more. It missed 34 binding energies by 0.20 eV on average, or 0.05% (RPBE by 0.26 eV and PBEsol by 0.27 eV), and by 0.7 at most. In a change of those from one species or surface to another it missed by 0.29 eV, or 23% of the changes' mean size. That met our own marks. It had no case like this one, with such a species on this sort of substrate, so these values' errors may be larger. A transition metal's own line in a compound is less sure: r²SCAN missed 6 measured shifts of Ti, Cr, Fe and Co between gases by 0.45 eV on average, or 18% (HSE06 by 0.30 eV). The scale of Ti is set in a metallic crystal, and carries over to other materials less well. On such scales r²SCAN's binding energies of gases were off from measurements by -0.1 to +0.1 eV for Sn, -1.2 to -0.3 eV for Ti, -1.1 to -0.3 eV for Cr, +0.3 to +0.4 eV for Fe and +0.2 to +0.9 eV for Co (at most 0.3%), and no other element was tested. A distance between such a line and another element's has that error too, and shifts between like compounds should be surer. On the molecules by which we chose the PAW files, r²SCAN's shifts differed on average from those of all-electron PySCF, whose whole core relaxes, by 0.09 eV for Ti (3%; 3 molecules; 0.10 eV in the final-state part alone), 0.05 eV for I (1%; 3 molecules; 0.32 eV in the final-state part alone) and 0.34 eV for Ru (5%; 3 molecules; 0.07 eV in the final-state part alone). In tests on Al, Cu or Ru, a line moved by 0.02 eV on average and 0.07 at most with the holes twice as far apart, at the same coverage (6 holes, in PBEsol); by 0.01 eV on average and 0.02 at most with a finer k-mesh (6 holes, in PBEsol); by 0.04 eV on average and 0.14 at most with a cutoff of 600 eV and exact projectors (6 holes, in r²SCAN). At the top of a tall species the holes' distance moved one by 0.11 eV. No thicker slab of a metal was tested. No shift of a surface species from a free molecule was checked against measurements, and such a one also has the error of the face's vacuum level. The lines are for this coverage, and include the field of the species in the other cells. In three PBEsol tests outside metals, a quarter of the coverage moved a line by 0.14 to 0.37 eV, or 14 to 27% of the species' change to the vacuum level. A line also depends on its structure: bonds 0.02 Å shorter moved one molecule's Hf 4f by 0.22 eV.", "substrate": {"about": "Its own lines are of a hole in a supercell of 96 atoms of the bulk crystal, at the slab's calculated lattice. The scales' crystals have lattices of their own, so even a pure metal's line can differ a little from the one that sets its scale.", "binding_energy_eV": {"Ru 3d5/2": {"r²SCAN": 279.99, "RPBE": 280.0, "PBEsol": 279.99}}, "clean_face's_work_function_eV": {"r²SCAN": 5.05, "RPBE": 4.87, "PBEsol": 5.17}, "work_function_with_the_species_in_r²SCAN_eV": 3.81}, "lines": [{"line": "Ti 2p3/2", "atom": "Ti1", "which_is": "Ti in I3Ti, bonded to 3 I, and to 3 Ru of the surface", "atoms_like_it_with_itself": 1, "bond_lengths_ang": {"I": [2.87, 2.89, 3.08], "surface Ru": [2.38, 2.43, 2.44]}, "height_over_the_clean_face's_outermost_heavy_atom_ang": 1.8, "doubt": "So cases with and without spin compare poorly.", "shifts": [{"from": "free TiI4's Ti bonded to 4 I", "eV": {"RPBE": -3.8, "PBEsol": -3.54}, "initial-state_part_in_r²SCAN_eV": -1.44, "final-state_part_in_r²SCAN_eV": -2.54}], "in_r²SCAN": {"bader_charge_without_and_with_the_hole_e": [1.26, 0.91], "species'_gain_of_bader_electrons_with_the_hole": 1.25, "correction_for_the_hole's_images_already_included_eV": 0.0}}, {"line": "I 3d5/2", "atom": "I2", "which_is": "I, bonded to 3 Ru of the surface", "atoms_like_it_with_itself": 1, "bond_lengths_ang": {"surface Ru": [2.71, 2.74, 2.77]}, "height_over_the_clean_face's_outermost_heavy_atom_ang": 2.2, "binding_energy_eV": {"r²SCAN": 620.02, "RPBE": 620.07, "PBEsol": 620.09}, "shifts": [{"from": "free TiI4's I bonded to Ti", "eV": {"r²SCAN": -1.08, "RPBE": -1.14, "PBEsol": -0.91}, "initial-state_part_in_r²SCAN_eV": 1.29, "final-state_part_in_r²SCAN_eV": -2.37}], "in_r²SCAN": {"bader_charge_without_and_with_the_hole_e": [-0.25, 0.03], "species'_gain_of_bader_electrons_with_the_hole": 0.81, "correction_for_the_hole's_images_already_included_eV": 0.0}}, {"line": "I 3d5/2", "atom": "I3", "which_is": "I in I3Ti, bonded to Ti, and to 3 Ru of the surface", "atoms_like_it_with_itself": 3, "bond_lengths_ang": {"Ti": [2.87], "surface Ru": [2.81, 2.83, 2.86]}, "height_over_the_clean_face's_outermost_heavy_atom_ang": 2.4, "binding_energy_eV": {"r²SCAN": 620.3, "RPBE": 620.32, "PBEsol": 620.33}, "shifts": [{"from": "free TiI4's I bonded to Ti", "eV": {"r²SCAN": -0.8, "RPBE": -0.88, "PBEsol": -0.67}, "initial-state_part_in_r²SCAN_eV": 1.58, "final-state_part_in_r²SCAN_eV": -2.38}], "in_r²SCAN": {"bader_charge_without_and_with_the_hole_e": [-0.35, -0.04], "species'_gain_of_bader_electrons_with_the_hole": 0.81, "range_of_the_like_atoms'_initial-state_shifts_from_this_one_eV": [-0.03, 0.04], "correction_for_the_hole's_images_already_included_eV": 0.0}}, {"line": "Ru 3d5/2", "atom": "Ru4", "which_is": "surface Ru bonded to 9 Ru, and to Ti and I of the species", "atoms_like_it_with_itself": 3, "bond_lengths_ang": {"Ru": "2.59 to 2.84", "species Ti": [2.44], "species I": [2.86]}, "height_over_the_clean_face's_outermost_heavy_atom_ang": 0.0, "binding_energy_eV": {"r²SCAN": 279.69, "RPBE": 279.7, "PBEsol": 279.71}, "shifts": [{"from": "the substrate's own line", "eV": {"r²SCAN": -0.3, "RPBE": -0.29, "PBEsol": -0.28}, "initial-state_part_in_r²SCAN_eV": -0.33, "final-state_part_in_r²SCAN_eV": 0.03}], "in_r²SCAN": {"bader_charge_without_and_with_the_hole_e": [-0.17, -0.42], "range_of_the_like_atoms'_initial-state_shifts_from_this_one_eV": [-0.05, 0.01], "correction_for_the_hole's_images_already_included_eV": 0.0}}, {"line": "Ru 3d5/2", "atom": "Ru5", "which_is": "surface Ru bonded to 9 Ru, and to I of the species", "atoms_like_it_with_itself": 9, "bond_lengths_ang": {"Ru": "2.57 to 2.73", "species I": [2.81]}, "height_over_the_clean_face's_outermost_heavy_atom_ang": 0.0, "binding_energy_eV": {"r²SCAN": 279.65, "RPBE": 279.67, "PBEsol": 279.69}, "shifts": [{"from": "the substrate's own line", "eV": {"r²SCAN": -0.34, "RPBE": -0.32, "PBEsol": -0.3}, "initial-state_part_in_r²SCAN_eV": -0.28, "final-state_part_in_r²SCAN_eV": -0.06}], "in_r²SCAN": {"bader_charge_without_and_with_the_hole_e": [-0.01, -0.28], "range_of_the_like_atoms'_initial-state_shifts_from_this_one_eV": [-0.08, 0.05], "correction_for_the_hole's_images_already_included_eV": 0.0}}], "agreement_of_the_functionals": {"shifts_whose_sign_they_agree_on": 5, "shifts_whose_sign_they_disagree_on": 0, "their_mean_span": "0.19 eV, or 15% of the shifts' mean size"}, "clean_face's_top_atoms'_binding_energies_in_r²SCAN_eV": ["Ru bonded to 9 Ru, 0.0 Å deep: 279.65", "Ru bonded to 12 Ru, 2.0 Å deep: 280.16"], "structure": {"about": "In Å, with z along the outward normal. The atoms with lines are numbered, and the rest of the species and the slab's nearest atoms follow.", "cell_ang": [[10.788, 0.0, 0.0], [-5.394, 9.343, 0.0], [0.0, 0.0, 19.0]], "atoms": ["Ti1 0.00 0.00 0.00", "I2 4.04 0.76 0.42", "I3 -2.81 -0.03 0.57", "Ru4 -1.42 -0.90 -1.77", "Ru5 -0.02 -3.23 -1.81", "I 1.32 -2.51 0.55", "I 0.02 3.04 0.51", "Ru 0.01 1.56 -1.80", "Ru 1.40 -0.89 -1.78", "Ru 0.00 -4.76 -3.88", "Ru -1.34 -2.41 -3.88", "Ru -2.70 -0.07 -3.90", "Ru -4.03 -0.88 -1.82", "Ru 1.35 -2.42 -3.90", "Ru -1.35 -5.49 -1.84", "Ru 0.00 -0.08 -3.86", "Ru -2.71 -3.20 -1.85", "Ru 1.34 -5.53 -1.84", "Ru 2.71 1.50 -1.82", "Ru -2.73 1.49 -1.81", "Ru 2.70 -3.18 -1.82", "Ru 5.38 1.52 -1.84", "Ru 4.05 -0.86 -1.83", "Ru 1.37 3.85 -1.82", "Ru -1.37 3.83 -1.82"]}, "run_times": ["the ground state of a slab in VASP, in PBEsol and then RPBE and then r²SCAN (69 atoms): 1,323 s on 16 vCPUs (Intel Xeon).", "a core hole of a slab in VASP, in PBEsol and then RPBE and then r²SCAN, 5 runs (69 atoms): 1,085 to 2,096 s each on 16 vCPUs (AMD EPYC, Intel Xeon)."]}